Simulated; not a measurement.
{"formula": "LaBiS3", "space_group": "P2_1/c", "property": "relaxed structure and formation energy", "method": {"name": "r²SCAN+rVV10", "program": "dft"}, "notes": ["A learned potential took the relaxation's first steps, and DFT finished it. No distortion of lower symmetry was looked for, except any that an order of spins or orbitals brings, so the crystal may be unstable against one.", "The values with spin–orbit coupling rest on a further run, with no atom moved. All the others leave it out. In our tests on four compounds of Pb, formation energies lay 0.12 eV per atom below measured enthalpies on average without the coupling, and 0.03 below with it.", "The hull is built from a list of measured and predicted phases of these elements, in the same method. Most of those were relaxed by a learned potential and then loosely by DFT, which in a few left the potential's cell as it was.", "Without spin–orbit coupling, which lowers free atoms of Tl, Pb, Bi and Po, the cohesive energy is too high.", "A label such as S1 counts that element's sites, in the structure's order.", "The formation energy is relative to double hcp La, rhombohedral Bi and orthorhombic S₈.", "Without spin–orbit coupling, the gap in r²SCAN+rVV10 of a compound of Pb, Bi or Po can be far wider than the real one, as it is in PbTe and Bi₂Te₃.", "With spin–orbit coupling a gap in r²SCAN+rVV10 is usually too narrow, so it needn't be nearer the real one than the gap without."], "structure": {"cell": {"a": 7.402, "b": 7.248, "c": 9.728, "beta": 95.81}, "sites": [["La", "4e", 0.0598, 0.238, 0.1546], ["Bi", "4e", 0.424, 0.7226, 0.5875], ["S", "4e", 0.1135, 0.6219, 0.1086], ["S", "4e", 0.2208, 0.0476, 0.9313], ["S", "4e", 0.3479, 0.5238, 0.8017]], "relaxed_in": "r²SCAN+rVV10", "before_relaxation": {"source": "a calculated one from the Alexandria database", "space_group": "P2_1/c", "cell": {"a": 7.449, "b": 7.256, "c": 10.447, "beta": 93.16}, "sites": [["La", "4e", 0.0328, 0.2334, 0.1374], ["Bi", "4e", 0.4133, 0.7077, 0.61], ["S", "4e", 0.1016, 0.6192, 0.1196], ["S", "4e", 0.2387, 0.0309, 0.9475], ["S", "4e", 0.3102, 0.5069, 0.797]]}}, "values": {"formation_energy_eV_per_atom": -1.42, "energy_above_hull_meV_per_atom": 86, "cohesive_energy_eV_per_atom": 4.62, "band_gap_eV": 1.89, "gap_is_direct": false, "least_direct_gap_eV": 1.91, "density_g_per_cm3": 5.68, "volume_Å3_per_atom": 25.96, "magnetic_order": "none", "formation_energy_with_spin_orbit_eV_per_atom": -1.357, "band_gap_with_spin_orbit_eV": 1.58, "least_direct_gap_with_spin_orbit_eV": 1.59, "dimensions_of_bonding": 3, "is_polar": false, "nearest_neighbours_Å": {"Bi–S": 2.59, "La–S": 2.85}, "neighbours": {"La": "8 S at 2.85 to 3.54 Å", "Bi": "6 S (5 at 2.59 to 2.94 and 1 at 3.33 Å)", "S1": "1 Bi at 2.59 Å and 3 La (1 at 2.85, 1 at 2.87 and 1 at 2.93 Å)", "S2": "2 Bi at 2.82 and 2.94 Å and 3 La (1 at 2.93, 1 at 2.99 and 1 at 3.23 Å)", "S3": "3 Bi (1 at 2.64, 1 at 2.90 and 1 at 3.33 Å) and 2 La at 3.10 and 3.54 Å"}, "shortest_distances_of_other_pairs_Å": {"Bi–Bi": 3.87}, "lowest_mixture_of_other_formulas": [{"formula": "LaBi3S6", "space_group": "P2_1/m", "share_of_atoms": 0.667, "formation_energy_eV_per_atom": -0.977, "structure_is_from": "OQMD"}, {"formula": "La2S3", "space_group": "Pnma", "share_of_atoms": 0.333, "formation_energy_eV_per_atom": -2.538, "structure_is_from": "the Materials Project"}], "energy_above_that_mixture_meV_per_atom": 78}, "notes_on_the_results": {"notes": ["Through its 8 S, La shares faces with 2 La and 1 Bi, edges with 4 La and 3 Bi, and corners with 6 Bi. Through its 6 S, Bi shares a face with 1 La, edges with 3 La and 2 Bi, and corners with 6 La and 4 Bi (Bi–S–Bi 109 to 123°).", "The crystal lies 86 meV per atom above another structure of this formula, one built by analogy with a form of LaTmS₃, in space group P2_1/m. That structure has a formation energy of −1.506 eV per atom and 24.7 Å³ per atom, and is listed with 40 atoms in its primitive cell. On its own mesh of k-points, that structure's gap is 1.5 eV in r²SCAN+rVV10.", "No moments survive from a start with parallel spins.", "The band gap is indirect, from a point near k = (0.49, 0.32, 0.02) to a point near k = (0.42, 0.31, 0.06). At their nearest, the two edges' k-points lie 0.06 Å⁻¹ apart. The least direct gap lies at a point near k = (0.44, 0.33, 0.04). Here k is in the reciprocal axes of the conventional cell."], "on_the_method": {"known_error": "On compounds with a large volume per atom in our tests, it missed measured formation enthalpies by 0.06 eV per atom and volumes by 1.7% on average. Its competing phases and elements may have used any of our builds. Put on one zero, their energies agreed within 0.13 meV per atom in nine of ten, but about one magnetic run in fifty ended in another state."}}, "run_times": {"relaxation_and_ground_state": ["The learned potential PET-MAD, first guess at the structure, which DFT may not use (20 atoms): 16 s on 4 vCPUs (AMD EPYC).", "r²SCAN+rVV10 single point, 2 runs (20 atoms): 6 s (18 k-points, spin-polarised) and 10 s (72 k-points) on 16 vCPUs.", "r²SCAN+rVV10 single point (20 atoms, 12 k-points): 11 s on 4 vCPUs (Intel Xeon).", "r²SCAN+rVV10 relaxation (20 atoms, 18 k-points, 9 steps): 20 s on 16 vCPUs (Intel Xeon).", "r²SCAN+rVV10 single point with band energies, 3 runs (20 atoms, 24 k-points): from 11 s (bands at 42 k-points) to 35 s (bands at 70 k-points) on 16 vCPUs, summing to 80 s.", "r²SCAN+rVV10+SOC single point with band energies, 2 runs (20 atoms, 12 k-points): 15 s (with a search for the band edges over many further k-points) and 47 s (bands at 16 k-points) on 16 vCPUs.", "Together these used 49 vCPU-minutes."]}}